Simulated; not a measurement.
{"formula": "BaSrCuGa", "space_group": "R3m", "property": "electric field gradients and quadrupole couplings", "method": {"name": "r²SCAN+rVV10", "program": "dft", "known_error": "In our tests on 74 crystals, none a known magnet or with a U, 83 quadrupole couplings lay typically 10% from the measured ones, but small ones can be far off, and in four salts with nearly degenerate d orbitals Fe's Mössbauer splittings were mostly 1.6 to 3 times too large."}, "notes": ["The gradients are for atoms at rest. Vzz is the tensor's principal value of largest size. A coupling is the size of eQVzz/h, for the isotope's tabulated quadrupole moment Q (Stone, IAEA, INDC(NDS)-0833, 2021).", "The gradients are those of the magnetic state, whose order, uneven filling of the orbitals or slight distortion can give a site a gradient or an asymmetry that the structure's symmetry forbids. Where it makes a site's atoms differ, the largest is given. An NQR line leaves out the hyperfine field of that order, which would split it."], "caution": "Some of these results are doubtful; see the notes after them.", "structure": {"cell": {"a": 4.406, "c": 24.833}, "sites": [["Ba", "3a", 0, 0, 0], ["Sr", "3a", 0, 0, 0.1689], ["Cu", "3a", 0, 0, 0.4221], ["Ga", "3a", 0, 0, 0.7552]], "relaxed_in": "r²SCAN+rVV10", "starting_structure": "a calculated one from the Alexandria database"}, "values": {"sites": {"Ba": {"Vzz_1e21_V_per_m2": -5.08, "asymmetry": 0.0, "isotope": "137Ba", "quadrupole_coupling_size_MHz": 29.0, "highest_NQR_line_MHz": 14.5}, "Sr": {"Vzz_1e21_V_per_m2": 1.19, "asymmetry": 0.0, "isotope": "87Sr", "quadrupole_coupling_size_MHz": 8.79, "highest_NQR_line_MHz": 1.46}, "Cu": {"Vzz_1e21_V_per_m2": 5.86, "asymmetry": 0.0, "Vzz_axis": "along c", "isotope": "63Cu", "quadrupole_coupling_size_MHz": 31.2, "highest_NQR_line_MHz": 15.6}, "Ga": {"Vzz_1e21_V_per_m2": 3.09, "asymmetry": 0.0, "isotope": "69Ga", "quadrupole_coupling_size_MHz": 12.8, "highest_NQR_line_MHz": 6.39}}}, "ground_state": {"method": "r²SCAN+rVV10", "program": "dft", "energy_above_hull_meV_per_atom": 33, "magnetic_order": "ferromagnetic", "kind_of_order_is_decided_in_this_method": false}, "notes_on_the_results": {"notes": ["By Löwdin's projections, Cu's d orbitals hold 9.72 electrons, and dxy + dx²−y² − (dxz + dyz)/2 − dz² is −0.04, with z along the axis of Vzz. These counts move charge from anions to cations, so they compare only between sites with like neighbours, and to about 0.03 electron. A positive imbalance makes Vzz more positive, but uneven p orbitals, which aren't counted, often outweigh it.", "At Ba, Sr and Ga, a coarser mesh of k-points may change the gradient by up to a quarter, or by 0.04 × 10²¹ V/m² where it is small.", "The remaining notes are on the crystal's structure and ground state.", "The magnetic order is undecided, since no order with opposed spins was tried. DFT often gives a metal weak moments that the real one lacks, so this one's may not be real."]}, "run_times": {"this_property": ["r²SCAN+rVV10 single point with electric field gradients, 2 runs (4 atoms, spin-polarised): 1.7 min (3,200 k-points) and 4.2 min (8,788 k-points) on 16 vCPUs (AMD EPYC).", "r²SCAN+rVV10 single point (4 atoms, 1,728 k-points, spin-polarised): 93 s on 16 vCPUs (AMD EPYC).", "Together these used 2.0 vCPU-hours."]}}